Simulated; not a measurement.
{"formula": "Ba2ZnGe2O7", "space_group": "P-42_1m", "property": "point defect", "of": {"defect": "F on O's site", "site": ["O", "8f", 0.0798, 0.183, 0.8134]}, "method": {"name": "HSE06 supercell at one k-point, with the atoms held where r²SCAN left them after a search in PBEsol, and corrected for its size", "program": "VASP 6.6.1, with our DFT code for the band gap and the permittivities, and pydefect 0.10.1 for the correction", "known_error": "Twenty donors' levels were 0.13 eV from measured ones on average, but the eight deeper than 0.1 eV were 0.3 off and the worst 1.2."}, "notes": ["Only the nearest neighbours are listed, so longer bonds may be left out.", "The remaining notes are on the crystal's structure and ground state.", "The gap in r²SCAN is typically 20 to 30% too narrow, by our tests."], "caution": "Some of these results are doubtful; see the notes after them.", "values": {"host_band_gap_eV": 5.04, "stable_charges": [1, -1], "transition_levels": [{"charges": "+1/-1", "above_valence_band_eV": 3.57, "below_conduction_band_eV": 1.47}]}, "structure": {"cell": {"a": 8.364, "c": 5.574}, "sites": [["Ba", "4e", 0.1652, 0.6652, 0.4924], ["Zn", "2a", 0, 0, 0], ["Ge", "4e", 0.3587, 0.8587, 0.0387], ["O", "2c", 0, 0.5, 0.8421], ["O", "4e", 0.3614, 0.8614, 0.7295], ["O", "8f", 0.0798, 0.183, 0.8134]], "relaxed_in": "r²SCAN", "starting_structure": "a calculated one from the Materials Project"}, "ground_state": {"method": "r²SCAN", "program": "our DFT code", "energy_above_hull_meV_per_atom": 0, "magnetic_order": "none"}, "notes_on_the_results": {"notes": ["Charges from +1 to −1 were calculated, in a supercell of 48 atoms whose images lie 10.1 Å apart. There, at one mean-value k-point, away from Γ, VASP relaxed 14 defect structures with PBEsol, and then, with r²SCAN, the best at each charge that the defect held. A relaxation stops, often at its first step in the second functional, once it is predicted to gain under 4 meV more in the first or 8 meV in the second, and that gain is counted. One that runs out of steps may have up to 50 meV left. The size correction (after Kumagai and Oba) uses a static permittivity of 7.9 to 9.5 by axis. Of three sites it is on the one that is lowest at a charge of +1, by 0.04 and 0.73 eV in PBEsol. Its other charges were started only there, and on another site its levels may differ.", "VASP then ran HSE06 on three of the defect's structures and on the perfect cell, with the atoms held. Those are the states that were stable in r²SCAN or might become so, and the hybrid hasn't tested any other charge. The valence-band top is the perfect cell's highest level, moved by r²SCAN's step from its k-point to the true top, and the gap of 5.0 eV is HSE06's by our DFT code.", "As the Fermi level rises through the gap, the defect's charge goes from +1 to −1. (+1/−1) lies 3.57 eV above the valence-band top and 1.47 eV below the conduction-band bottom. It takes more than one electron at once (negative U), and there the charge 0 lies 0.40 eV higher.", "Counting from the valence-band top, the study from r²SCAN's energies, in the same gap, has (+1/−1) at 3.44 eV.", "At a charge of +1, it has 1 Ge at 1.87 Å and 1 Zn at 2.25 Å, where O had 1 Ge at 1.76 Å and 1 Zn at 1.97 Å. At a charge of −1, it has 1 Zn at 2.07 Å and 2 Ba at 2.68 Å, where O had 1 Ge at 1.76 Å, 1 Zn at 1.97 Å and 1 Ba at 2.73 Å (of which 1 Ge is now 3.08 Å away), and lies 1.4 Å off the site.", "HSE06 often makes so wide a gap too narrow, by a few tenths of an eV or, in the widest, by over 2 eV, so levels may lie further from one edge or both than is given, and one just inside the true gap may be missed."]}, "run_times": {"this_property": ["Our DFT code, r²SCAN single point (24 atoms, 24 k-points): 20 s on 4 vCPUs (AMD EPYC).", "Our DFT code, HSE06 single point (24 atoms, 16 k-points): 74 s on 16 vCPUs (AMD EPYC).", "Our DFT code, r²SCAN single point with band energies (24 atoms, 54 k-points, bands at 4 k-points): 30 s on 4 vCPUs (AMD EPYC).", "Our DFT code, r²SCAN DFPT Γ-point phonons, permittivity and Born charges with their ground state (24 atoms, 24 k-points, further k-points of its own for the field's response): 79 s on 16 vCPUs (AMD EPYC).", "pydefect, finite-size charge corrections, 15 runs: 2 to 3 s each on 4 vCPUs (AMD EPYC), summing to 38 s.", "Its runs, timed or not, include those on the perfect crystal, and the semilocal search for the defect's structures."]}}